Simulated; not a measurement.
{"formula": "YbFeO3", "space_group": "Pnma", "property": "relaxed structure and ground state", "method": {"name": "r²SCAN+D4", "program": "dft", "in_general": "The crystal is relaxed with density functional theory in a plane-wave PAW code, using r²SCAN+D4, with spin. That is r²SCAN, a meta-GGA functional, with the D4 correction for dispersion forces. DFT starts from a learned potential's guess (PET-MAD or PET-OMat) where that lies near the starting structure, and from the starting structure too where the guess goes far. A few collinear magnetic orders are tried wherever a moment survives, and the relaxation keeps the starting symmetry unless such an order lowers it. All this is at 0 K, for perfectly ordered crystals, without zero-point energy, spin–orbit coupling or a Hubbard U. D4 adds an attraction between pairs of atoms, whose strength goes by their elements, their numbers of neighbours and their estimated charges, and a term for triples. For many elements the pairs' strength can change abruptly with the number of neighbours, which put steps of up to 40 meV per atom in the energies of their measured crystals as we scaled the cells. Such steps turned up with Be, Na, Mg, K, Ca, Cr, Mn, Fe, Co, Ni, Rb, Sr, Tc, Ru, Pd, In, Sn, Cs, Ba, Eu, Re, Os, Tl and Pb, though seldom with some of them. Smaller ones, of up to about 7 meV per atom, also turned up with some of the other elements, most often Mo and W.", "caveats": ["r²SCAN binds trivalent Yb too weakly, by about 0.6 eV for each Yb atom beyond its usual error, and divalent YbCl₂ by 0.4, in our tests against measurement. It also puts Yb's filled 4f levels too high, which narrows the gap of a compound of divalent Yb or closes it."]}, "notes": ["r²SCAN binds trivalent Yb too weakly, by about 0.6 eV for each Yb atom beyond its usual error, and divalent YbCl₂ by 0.4, in our tests against measurement. It also puts Yb's filled 4f levels too high, which narrows the gap of a compound of divalent Yb or closes it.", "The dispersion term of r²SCAN+D4 can change abruptly with an atom's number of neighbours. As we scaled measured crystals' cells, this put steps of up to 39 meV per atom in the energies of some with Fe. We didn't check this crystal or its elements' references for such a step. One could make its cell and energy wrong."], "structure": {"cell": {"a": 5.551, "b": 7.521, "c": 5.208}, "sites": [["Yb", "4c", 0.0722, 0.25, 0.4782], ["Fe", "4a", 0, 0, 0], ["O", "4c", 0.4567, 0.25, 0.6189], ["O", "8d", 0.1946, 0.5609, 0.691]], "relaxed_in": "r²SCAN+D4", "starting_structure": "a measured one from the Crystallography Open Database", "before_relaxation": {"space_group": "Pnma", "cell": {"a": 5.557, "b": 7.57, "c": 5.233}, "sites": [["Yb", "4c", 0.0708, 0.25, 0.4806], ["Fe", "4a", 0, 0, 0], ["O", "4c", 0.4537, 0.25, 0.6169], ["O", "8d", 0.1923, 0.5599, 0.6886]]}}, "values": {"volume_Å3_per_atom": 10.87, "density_g_per_cm3": 8.46, "formation_energy_eV_per_atom": -2.628, "band_gap_eV": 0.16, "least_direct_gap_eV": 0.18, "magnetic_order": "antiferromagnetic", "net_spin_moment_μB_per_formula_unit": 0.0, "largest_atomic_spin_moment_μB": 3.76}, "measured": ["Measured at an unlisted temperature: a = 5.557 Å, b = 7.570 Å and c = 5.233 Å (Marezio et al., Acta Crystallographica B 26, 2008, 1970; COD 2107089). The relaxed volume is 1.2% smaller. In the measured cell, the relaxed fractional coordinates put every atom within 0.02 Å of its measured place."], "notes_on_the_results": {"notes": ["Relaxed YbFeO₃: space group Pnma, 20 atoms in the primitive cell, 10.87 Å³ per atom, 8.46 g/cm³", "Neighbours: Yb has 8 O at 2.19 to 2.68 Å [1 more O at 3.18 Å]. Fe has 6 O (4 at 1.99 and 2 at 2.02 Å) [FeO₆ octahedron]. O1 has 2 Fe at 1.99 Å (141° apart) and 2 Yb at 2.19 and 2.26 Å. O2 has 2 Fe at 1.99 and 2.02 Å (143° apart) and 3 Yb (1 at 2.23, 1 at 2.44 and 1 at 2.68 Å). The shortest Yb–Fe distance is 3.03 Å, Yb–Yb 3.65 Å and Fe–Fe 3.76 Å.", "Formation energy: −2.628 eV per atom, from fcc Yb (space group Fm-3m), ferromagnetic bcc Fe (space group Im-3m) and O₂ molecules.", "Magnetism: undecided, since the lowest states are too close to rank with confidence. One has a net moment of 0.5 μB per formula unit, and the results here are for another, which is antiferromagnetic, with no net moment. Fe spins are opposed in all of the Fe–Fe pairs at 3.76 Å and in all at 3.81 Å. Yb spins are parallel out to 3.65 Å, and opposed in all of the Yb–Yb pairs at 3.85 Å and in none at 3.97 Å. The pairs of Fe spins that O bridges at over 140° are Fe–O–Fe at 3.76 Å (141°) and 3.81 Å (143°), all opposed. The moments within atomic spheres, whose radii are about 0.4 of each atom's shortest bond and so grow with it, are Yb ±0.90, Fe ±3.76 μB.", "This is the lowest state found from 38 collinear starts. On the structure relaxed from parallel spins, rougher runs with fewer k-points give the states these energies in meV per Yb or Fe atom, by the share of pairs that are opposed: all of Fe–Fe at 3.76 Å, all at 3.81 Å, half of Yb–Yb at 3.67 Å and half at 3.85 Å, −99; all of Fe–Fe at 3.76 Å, all at 3.81 Å, all of Yb–Yb at 3.67 Å and none at 3.85 Å, −98; all of Fe–Fe at 3.76 Å, all at 3.81 Å, none of Yb–Yb at 3.67 Å and none at 3.85 Å, −98; this order (all of Fe–Fe at 3.76 Å, all at 3.81 Å, none of Yb–Yb at 3.67 Å and all at 3.85 Å), −96; Fe opposed to Yb, −4.6; parallel, 0. With each relaxed and with the full k-points, this state lies 106 meV per Yb or Fe atom below parallel spins. The order that is lowest in the list was relaxed too, and ended clearly higher. The list leaves out further states, from −85 up.", "This order shifts atoms by up to 0.01 Å, which is averaged out in the structure above. Before that averaging, Yb has 8 O at 2.19 to 2.69 Å.", "Band gap (r²SCAN+D4): 0.16 eV, indirect, from the zone-boundary point k = (0, 0.5, 0.5) to the zone-boundary point k = (0, 0, 0.5). The least direct gap is 0.18 eV, at the zone-boundary point k = (0, 0.5, 0.5). Here k is in the reciprocal axes of the conventional cell."]}, "run_times": {"this_calculation": ["r²SCAN+D4 single point, 6 runs (20 atoms): from 32 s (90 k-points, light settings) to 4.3 min (90 k-points, spin-polarised, light settings) on 4 vCPUs, summing to 16 min.", "r²SCAN+D4 single point, 41 runs (spin-polarised): from 56 s to 19 min (both of those: 20 atoms, 90 k-points, light settings) on 16 vCPUs, summing to 4.5 h.", "r²SCAN+D4 single point (20 atoms, 200 k-points, spin-polarised): 5.7 min on 32 vCPUs (AMD EPYC).", "r²SCAN+D4 relaxation, 4 runs (20 atoms, 200 k-points, spin-polarised): from 5.4 min (8 steps) to 26 min (9 steps) on 16 vCPUs, summing to 61 min.", "r²SCAN+D4 relaxation, 3 runs (20 atoms, spin-polarised): from 15 min (200 k-points, 7 steps) to 1.7 h (192 k-points, 19 steps) on 32 vCPUs (AMD EPYC), summing to 3.3 h.", "r²SCAN+D4 single point, with its SCF unconverged, 2 runs (20 atoms, spin-polarised): 2.7 min (90 k-points, light settings) and 6.8 min (200 k-points) on 16 vCPUs (Intel Xeon).", "r²SCAN+D4 single point, with its SCF unconverged, 2 runs (20 atoms, 90 k-points, spin-polarised, light settings): 8.4 to 8.8 min each on 4 vCPUs (Intel Xeon).", "r²SCAN+D4 relaxation, with its SCF unconverged, 3 runs (20 atoms, spin-polarised): from 6.0 min (192 k-points) to 17 min (200 k-points) on 16 vCPUs, summing to 32 min.", "r²SCAN+D4 single point with band energies, 2 runs (20 atoms, 200 k-points, spin-polarised): 8.6 min (bands at 46 k-points) and 11 min (bands at 182 k-points) on 16 vCPUs (Intel Xeon).", "Together these used 215 vCPU-hours."]}}